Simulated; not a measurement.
{"formula": "InAl7N8", "space_group": "Cm", "property": "Bader charges", "method": {"name": "r²SCAN, with Bader's analysis of the density", "program": "our DFT code", "known_error": "In our tests on over 100 crystals, our DFT code's and VASP's mean charges of an element differed by 0.01 e in the median, and by about 0.3 e at most, in perchlorates, where our DFT code's match a calculation with all the electrons."}, "notes": ["Sites are numbered by element in the order of the structure's list, and are given only where an element's atoms differ by 0.05 e or more.", "A Bader charge is not an oxidation state: in a salt it's usually smaller, and in an alloy it also counts how the atoms share the space.", "Our own script averages the atoms' charges, and gives any maximum of the density on a bond between two like atoms of a non-metal or metalloid to those atoms.", "The remaining notes are on the crystal's structure and ground state.", "The gap in r²SCAN is typically 20 to 30% too narrow, by our tests."], "values": {"mean_charges_e": {"In": 1.54, "Al": 2.48, "N": -2.36}, "charges_of_unlike_sites_e": {"N1": -2.26, "N2": -2.48, "N3": -2.47, "N4": -2.25, "N5": -2.26, "N6": -2.48}, "mean_basin_volumes_Å3": {"In": 13.4, "Al": 3.9, "N": 16.9}}, "structure": {"cell": {"a": 10.17, "b": 6.314, "c": 7.463, "beta": 132.77}, "sites": [["In", "2a", 0, 0, 0], ["Al", "2a", 0.0872, 0, 0.6678], ["Al", "2a", 0.5007, 0, 0.0077], ["Al", "2a", 0.5767, 0, 0.6676], ["Al", "4b", 0.2497, 0.2528, 0.5039], ["Al", "4b", 0.3372, 0.2498, 0.1753], ["N", "2a", 0.2086, 0, 0.0022], ["N", "2a", 0.277, 0, 0.6696], ["N", "2a", 0.6919, 0, 0.0059], ["N", "2a", 0.7505, 0, 0.6437], ["N", "4b", 0.0273, 0.2674, 0.1858], ["N", "4b", 0.4389, 0.2528, 0.5055]], "relaxed_in": "r²SCAN", "starting_structure": "an ordered model of a disordered alloy, made by putting other elements into a structure from the Materials Project or the Crystallography Open Database and relaxing it with the learned potential PET-OMat"}, "ground_state": {"method": "r²SCAN", "program": "our DFT code", "energy_above_hull_meV_per_atom": 46, "magnetic_order": "none"}, "run_times": {"this_property": ["Our DFT code, r²SCAN single point with Bader charges (16 atoms, 245 k-points): 11 s on 16 vCPUs (AMD EPYC)."]}}